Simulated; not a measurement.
{"formula": "MnScInBr6", "space_group": "P312", "property": "refractive index and optical absorption", "method": {"name": "r²SCAN+U+rVV10 by independent particles, moved to HSE06's gap, without excitons, local fields, phonons or spin–orbit coupling", "program": "dft", "known_error": "We have no test on magnets, and in our tests on 54 other crystals with direct gaps over 1.2 eV, it missed the refractive index measured below the gap by 3% on average."}, "notes": ["In a magnet one shift for all transitions is crude, and those within an ion's own shell, which colour many such crystals, are missing.", "Spin–orbit coupling, which is left out, may change the gap and this spectrum.", "The onsets share the error of HSE06's gap. We have no test on such magnets, and in our tests on 44 magnetic insulators of 3d metals HSE06 missed the measured gap by 0.7 eV on average.", "The remaining notes are on the crystal's structure and ground state.", "In our tests on five chlorides and bromides, the gap in r²SCAN with a U was up to 1.5 eV too narrow.", "r²SCAN+U+rVV10 can choose the wrong magnetic order, or give one to a crystal that really has none."], "structure": {"cell": {"a": 6.907, "c": 6.94}, "sites": [["Mn", "1a", 0, 0, 0], ["Sc", "1c", "1/3", "2/3", 0], ["In", "1f", "2/3", "1/3", 0.5], ["Br", "6l", 0.0411, 0.3371, 0.2225]], "relaxed_in": "r²SCAN+U+rVV10 (U = 1.7 eV on Mn)", "starting_structure": "a calculated one from the Alexandria database"}, "values": {"refractive_index_at_long_wavelengths": 2.02, "electronic_permittivity": 4.1, "refractive_index_at_589_nm": 2.12, "refractive_index_at_589_nm_by_polarisation": {"across c": 2.12, "along c": 2.14}, "birefringence_at_long_wavelengths": 0.015, "birefringence_at_589_nm": 0.027, "abbe_number": 12, "onset_of_direct_absorption_at_1_per_μm_eV": 3.18, "onset_above_band_gap_eV": 0.2, "onset_of_direct_absorption_at_10_per_μm_eV": 3.29, "direct_absorption_at_589_nm_per_μm": 0, "efficiency_of_an_ideal_solar_cell_0.5_μm_thick_by_direct_absorption_percent": 2.8}, "ground_state": {"method": "r²SCAN+U+rVV10", "program": "dft", "energy_above_hull_meV_per_atom": 32, "magnetic_order": "antiferromagnetic"}, "notes_on_the_results": {"notes": ["Every transition is moved up by 0.82 eV, which makes the least direct gap 3.04 eV, as in HSE06. The band gap in HSE06 is 2.98 eV, and without phonons nothing is absorbed between the two.", "The transition across r²SCAN+U+rVV10's least direct gap is weak: its Kane energy 2|p|²/m is 0.01 eV, as a mean over polarisations (0.00 across c and 0.04 along c). The first transition at that point whose mean Kane energy is 1 eV or more lies 1.64 eV higher.", "The polarisations' onsets lie close together: their spread, from where one reaches 1 per μm to where all do, is 0.05 eV.", "Up to 10 eV, the mean ε₂, smoothed by 0.1 eV, has peaks of 2.4 at 3.5 eV, 4.3 at 4.9 eV, 4.6 at 6.1 eV and 4.6 at 6.8 eV.", "Sunlight (AM1.5G) offers 1.9 mA/cm² above the band gap of 2.98 eV, of which a film 500 nm thick on a mirror, with no reflection at its front, absorbs 1.1 by direct transitions. With only the radiative loss of a perfect absorber with that gap, a film's efficiency would be 2.8%."]}, "run_times": {"this_property": ["HSE06 single point with band energies (18 atoms, 18 k-points, bands at 3 k-points, spin-polarised): 3.8 min on 16 vCPUs (Intel Xeon).", "r²SCAN+U+rVV10 single point with independent-particle optics (18 atoms, 75 k-points, 201 bands, k·p interpolation between the k-points, spin-polarised): 62 s on 16 vCPUs (AMD EPYC).", "r²SCAN+U+rVV10 single point with independent-particle optics (18 atoms, 75 k-points, 1 k-point for the optics, 55 empty bands, spin-polarised): 25 s on 16 vCPUs (AMD EPYC).", "Together these used 84 vCPU-minutes."]}}